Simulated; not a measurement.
{"formula": "Rb2LiAlAs2", "space_group": "Ibam", "property": "band gap under pressure", "method": {"name": "r²SCAN+rVV10, from cells of slightly less and more volume with the shape and atoms relaxed, at 0 K", "program": "dft", "known_error": "In our tests of r²SCAN on nine mostly stiff crystals without moments, the gap's dE/d ln V was on average 1.0 eV from the measured one and its dE/dP 7 meV per GPa, though a soft crystal's error per GPa can be many times that."}, "notes": ["The remaining notes are on the crystal's structure and ground state.", "The gap in r²SCAN+rVV10 is typically 20 to 30% too narrow, by our tests."], "structure": {"cell": {"a": 6.391, "b": 15.625, "c": 6.325}, "sites": [["Rb", "8j", 0.2265, 0.1746, 0], ["Li", "4a", 0, 0, 0.25], ["Al", "4b", 0.5, 0, 0.25], ["As", "8j", 0.2222, 0.4135, 0]], "relaxed_in": "r²SCAN+rVV10", "starting_structure": "a calculated one, made by putting other elements into a structure from the Materials Project or the Crystallography Open Database and relaxing it with the learned potential PET-OMat"}, "values": {"gap_slope_with_pressure_meV_per_GPa": 211, "gap_slope_with_log_volume_eV": -5.65, "least_direct_gap_slope_with_log_volume_eV": -5.29, "hydrostatic_bulk_modulus_GPa": 26.7}, "ground_state": {"method": "r²SCAN+rVV10", "program": "dft", "energy_above_hull_meV_per_atom": 0, "band_gap_eV": 1.85, "magnetic_order": "none"}, "notes_on_the_results": {"notes": ["With 2% less and more volume (steps of 0.02 in ln V), and the shape and atoms relaxed, the pressure changes by +0.57 and −0.50 GPa, which is a bulk modulus of 26.7 GPa. Each 1% of volume changes a by 0.29%, b by 0.45% and c by 0.26%.", "The r²SCAN+rVV10 gap changes by +115 meV when squeezed and by −112 meV when stretched, so dE/d ln V is −5.65 eV and dE/dP is 211.5 meV per GPa.", "The least direct gap changes by +107 meV when squeezed and by −104 meV when stretched, so its dE/d ln V is −5.29 eV and its dE/dP is 198.0 meV per GPa."]}, "run_times": {"this_property": ["r²SCAN+rVV10 relaxation in a fixed cell, 8 runs (12 atoms, 120 k-points): from 9 s (3 steps) to 19 s (4 steps) on 16 vCPUs (Intel Xeon), summing to 1.9 min.", "r²SCAN+rVV10 single point with band energies, 3 runs (12 atoms, 32 k-points, bands at 33 k-points): 18 to 19 s each on 4 vCPUs (Intel Xeon), summing to 55 s.", "Together these used 34 vCPU-minutes."]}}